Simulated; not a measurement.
{"formula": "AuTi3N2", "space_group": "P6_3/mmc", "property": "electric field gradients and quadrupole couplings", "method": {"name": "r²SCAN", "program": "our DFT code", "known_error": "These runs use's own PAW data, which differ from the ground state's."}, "notes": ["The gradients are for atoms at rest. Vzz is the tensor's principal value of largest size. A coupling is the size of eQVzz/h, for the isotope's tabulated quadrupole moment Q (Stone, IAEA, INDC(NDS)-0833, 2021). A site's number counts its element's sites in the structure's order.", "Spin–orbit coupling is left out, which can move the gradients at and beside Au. In our tests it moved some heavy elements' by next to nothing, and Bi's in Bi₂Se₃ by over half."], "caution": "Some of these results are doubtful; see the notes after them.", "values": {"sites": {"Au": {"Vzz_1e21_V_per_m2": -33.1, "asymmetry": 0.0, "Vzz_axis": "along c", "isotope": "197Au", "quadrupole_coupling_size_MHz": 438, "highest_NQR_line_MHz": 219}, "Ti1": {"Vzz_1e21_V_per_m2": -0.03}, "Ti2": {"Vzz_1e21_V_per_m2": 2.04, "asymmetry": 0.0, "isotope": "49Ti", "quadrupole_coupling_size_MHz": 12.2, "highest_NQR_line_MHz": 2.61}, "N": {"Vzz_1e21_V_per_m2": 0.09, "asymmetry": 0.0, "isotope": "14N", "quadrupole_coupling_size_MHz": 0.045, "highest_NQR_line_MHz": 0.034}}}, "structure": {"cell": {"a": 3.04, "c": 18.123}, "sites": [["Au", "2b", 0, 0, 0.25], ["Ti", "2a", 0, 0, 0], ["Ti", "4f", "1/3", "2/3", 0.1271], ["N", "4f", "1/3", "2/3", 0.5689]], "relaxed_in": "r²SCAN", "starting_structure": "a calculated one from the Open Quantum Materials Database"}, "ground_state": {"method": "r²SCAN", "program": "our DFT code", "energy_above_hull_meV_per_atom": 45, "magnetic_order": "none"}, "repeats": [{"of": "a calculation of field gradients", "report": ["Electric field gradients at Au, by VASP in r²SCAN, for the crystal at rest. Vzz is the tensor's principal value of largest size, in 10²¹ V/m², and η its asymmetry. C_Q is the size of eQVzz/h, for ¹⁹⁷Au, which has spin 3/2 and Q = +547 mb. Every atom is held where it was in our DFT code's calculation of the field gradients.", "Au: Vzz = −36.7 along c and η = 0, so ¹⁹⁷Au has C_Q = 486 MHz and its NQR line at 243 MHz.", "Vzz at other sites: Ti1 −0.08, Ti2 +2.07, N +0.09.", "Spin–orbit coupling is left out, which can move the gradients at and beside Au.", "The number of sites follows from the structure, which the repeat holds, so it isn't checked.", "In our repeats of about 150 crystals, VASP's gradients of over 10²¹ V/m² at Os to Hg differed in size from those of our DFT code by a median 19%, and were the larger four times in five."]}], "notes_on_the_results": {"notes": ["By Löwdin's projections in our DFT code, Au's d orbitals hold 9.59 electrons, and dxy + dx²−y² − (dxz + dyz)/2 − dz² is +0.07, with z along the axis of Vzz. These counts move charge from anions to cations, so they compare only between sites with like neighbours, and to about 0.03 electron. A positive imbalance makes Vzz more positive, but uneven p orbitals, which aren't counted, often outweigh it.", "The gradient at Au is less sure than the known error says. Those of linear gold(I) were 11 to 38% too small, and those of square-planar gold(III) up to 1.9 mm/s off, most of all where the measured one is near zero.", "At Ti1, Ti2 and N, a coarser mesh of k-points may change the gradient by up to a quarter, or by 0.04 × 10²¹ V/m² where it is small.", "At Ti1 the asymmetry comes out as 0.00, and 49Ti's coupling and highest NQR line as 0.159 and 0.034 MHz. Only Vzz is given as a value, and it shows only that the gradient is near zero, since in a metal so small a one may be mostly the k-mesh's noise."]}, "run_times": {"this_property": ["Our DFT code, r²SCAN single point with electric field gradients (12 atoms, 1,764 k-points): 52 s on 4 vCPUs (Intel Xeon).", "Our DFT code, r²SCAN single point with electric field gradients on a coarser k-mesh as a check (12 atoms, 768 k-points): 11 s on 4 vCPUs (Intel Xeon).", "Our DFT code, r²SCAN single point (12 atoms, 768 k-points): 20 s on 4 vCPUs (AMD EPYC).", "Together these used 5.5 vCPU-minutes."]}}